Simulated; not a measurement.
{"formula": "BaAl4O7", "space_group": "Pnma", "property": "shifts of the vibrations at Γ with pressure", "method": {"name": "harmonic modes at Γ, from force constants by perturbation theory in r²SCAN, in cells with 2% less and more volume, with the shape and atoms relaxed", "program": "The DFT code, with our own scripts for the modes and their slopes", "known_error": "In our tests on 14 insulators without moments, half of 62 measured slopes, all under 10 cm⁻¹ per GPa, were met within 0.4, and nine in ten within 1.1."}, "notes": ["A Grüneisen parameter is −d ln ν/d ln V, and a slope is that times the frequency over the bulk modulus, both at zero pressure and 0 K.", "Under 50 cm⁻¹ neither a Grüneisen parameter nor a slope counts as a value, since a small error in the forces can change them much.", "In our tests, two codes' Grüneisen parameters differed by up to 0.15 for lines above 170 cm⁻¹, and mostly by up to 0.4 for those from 90 to 150, and none under 90 was compared. For a line near 90 cm⁻¹ that pressure softens fast, they were −5.9 and −4.4.", "Polar modes are taken at their transverse frequencies.", "The remaining notes are on the crystal's structure and ground state.", "The gap in r²SCAN is typically 20 to 30% too narrow, by our tests."], "caution": "The crystal's structure or ground state is in some doubt; see the notes after the results.", "structure": {"cell": {"a": 10.264, "b": 12.891, "c": 4.898}, "sites": [["Ba", "4c", 0.1664, 0.25, 0.2266], ["Al", "8d", 0.0922, 0.6319, 0.2937], ["Al", "8d", 0.1569, 0.0016, 0.7997], ["O", "4c", 0.3384, 0.25, 0.7082], ["O", "8d", 0.0693, 0.1162, 0.8024], ["O", "8d", 0.1097, 0.6134, 0.6454], ["O", "8d", 0.1899, 0.5312, 0.1453]], "relaxed_in": "r²SCAN", "starting_structure": "a calculated one from the Materials Project"}, "values": {"highest_mode_slope_cm-1_per_GPa": 5.1, "highest_mode_gruneisen_parameter": 0.2, "least_gruneisen_parameter_of_modes_from_50_cm-1": null, "modes": [{"frequency_cm-1": 43, "symmetry": "Ag", "allowed_in": "Raman", "gruneisen_parameter": null, "slope_cm-1_per_GPa": null, "kinetic_energy_and_motion": "Ba 97%"}, {"frequency_cm-1": 45, "symmetry": "B2g", "allowed_in": "Raman", "gruneisen_parameter": null, "slope_cm-1_per_GPa": null, "kinetic_energy_and_motion": "Ba 97%"}, {"frequency_cm-1": 49, "symmetry": "B3u", "allowed_in": "infrared", "gruneisen_parameter": null, "slope_cm-1_per_GPa": null, "kinetic_energy_and_motion": "Ba 98%"}, {"frequency_cm-1": 54, "symmetry": "Ag", "allowed_in": "Raman", "gruneisen_parameter": null, "slope_cm-1_per_GPa": null, "kinetic_energy_and_motion": "Ba 99%"}, {"frequency_cm-1": 56, "symmetry": "B1u", "allowed_in": "infrared", "gruneisen_parameter": 1.7, "slope_cm-1_per_GPa": 2.4, "kinetic_energy_and_motion": "Ba 64%, O 22%"}, {"frequency_cm-1": 59, "symmetry": "B3g", "allowed_in": "Raman", "gruneisen_parameter": 0.2, "slope_cm-1_per_GPa": 0.3, "kinetic_energy_and_motion": "Ba 96%"}, {"frequency_cm-1": 62, "symmetry": "Au", "allowed_in": "neither Raman nor infrared", "gruneisen_parameter": 0.9, "slope_cm-1_per_GPa": 1.4, "kinetic_energy_and_motion": "Ba 68%, O 17%"}, {"frequency_cm-1": 64, "symmetry": "B3u", "allowed_in": "infrared", "gruneisen_parameter": null, "slope_cm-1_per_GPa": null, "kinetic_energy_and_motion": "Ba 61%, O 23%, Al 16%"}, {"frequency_cm-1": 69, "symmetry": "B1g", "allowed_in": "Raman", "gruneisen_parameter": null, "slope_cm-1_per_GPa": null, "kinetic_energy_and_motion": "O 75%, Al 21%"}, {"frequency_cm-1": 72, "symmetry": "B2u", "allowed_in": "infrared", "gruneisen_parameter": 0.9, "slope_cm-1_per_GPa": 1.8, "kinetic_energy_and_motion": "O 40%, Al 37%, Ba 22%"}, {"frequency_cm-1": 80, "symmetry": "B2g", "allowed_in": "Raman", "gruneisen_parameter": 1.6, "slope_cm-1_per_GPa": 3.3, "kinetic_energy_and_motion": "Ba 95%"}, {"frequency_cm-1": 80, "symmetry": "B1u", "allowed_in": "infrared", "gruneisen_parameter": 0.6, "slope_cm-1_per_GPa": 1.3, "kinetic_energy_and_motion": "Ba 93%"}, {"frequency_cm-1": 86, "symmetry": "Au", "allowed_in": "neither Raman nor infrared", "gruneisen_parameter": -1.1, "slope_cm-1_per_GPa": -2.4, "kinetic_energy_and_motion": "O 38%, Al 32%, Ba 30%"}, {"frequency_cm-1": 88, "symmetry": "Ag", "allowed_in": "Raman", "gruneisen_parameter": null, "slope_cm-1_per_GPa": null, "kinetic_energy_and_motion": "O 72%, Al 28%"}, {"frequency_cm-1": 95, "symmetry": "B2u", "allowed_in": "infrared", "gruneisen_parameter": -0.8, "slope_cm-1_per_GPa": -2.0, "kinetic_energy_and_motion": "Ba 38%, O 36%, Al 26%"}, {"frequency_cm-1": 99, "symmetry": "B1g", "allowed_in": "Raman", "gruneisen_parameter": 0.7, "slope_cm-1_per_GPa": 1.9, "kinetic_energy_and_motion": "Ba 92%"}, {"frequency_cm-1": 101, "symmetry": "B3g", "allowed_in": "Raman", "gruneisen_parameter": -0.3, "slope_cm-1_per_GPa": -0.9, "kinetic_energy_and_motion": "O 58%, Al 40%"}, {"frequency_cm-1": 114, "symmetry": "Ag", "allowed_in": "Raman", "gruneisen_parameter": 0.1, "slope_cm-1_per_GPa": 0.4, "kinetic_energy_and_motion": "O 70%, Al 28%"}, {"frequency_cm-1": 122, "symmetry": "Au", "allowed_in": "neither Raman nor infrared", "gruneisen_parameter": 0.9, "slope_cm-1_per_GPa": 2.8, "kinetic_energy_and_motion": "O 67%, Al 33%"}, {"frequency_cm-1": 134, "symmetry": "B2g", "allowed_in": "Raman", "gruneisen_parameter": -0.1, "slope_cm-1_per_GPa": -0.5, "kinetic_energy_and_motion": "O 60%, Al 37%"}, {"frequency_cm-1": 135, "symmetry": "B2g", "allowed_in": "Raman", "gruneisen_parameter": 0.6, "slope_cm-1_per_GPa": 2.0, "kinetic_energy_and_motion": "O 74%, Al 24%"}, {"frequency_cm-1": 137, "symmetry": "B1g", "allowed_in": "Raman", "gruneisen_parameter": 1.2, "slope_cm-1_per_GPa": 4.2, "kinetic_energy_and_motion": "O 62%, Al 37%"}, {"frequency_cm-1": 139, "symmetry": "B3u", "allowed_in": "infrared", "gruneisen_parameter": -0.1, "slope_cm-1_per_GPa": -0.3, "kinetic_energy_and_motion": "O 65%, Al 35%"}, {"frequency_cm-1": 150, "symmetry": "B3g", "allowed_in": "Raman", "gruneisen_parameter": -0.4, "slope_cm-1_per_GPa": -1.6, "kinetic_energy_and_motion": "O 74%, Al 25%"}, {"frequency_cm-1": 151, "symmetry": "Ag", "allowed_in": "Raman", "gruneisen_parameter": 1.0, "slope_cm-1_per_GPa": 4.0, "kinetic_energy_and_motion": "O 75%, Al 24%"}, {"frequency_cm-1": 160, "symmetry": "B1g", "allowed_in": "Raman", "gruneisen_parameter": -0.3, "slope_cm-1_per_GPa": -1.3, "kinetic_energy_and_motion": "O 77%, Al 22%"}, {"frequency_cm-1": 168, "symmetry": "B2u", "allowed_in": "infrared", "gruneisen_parameter": -0.1, "slope_cm-1_per_GPa": -0.4, "kinetic_energy_and_motion": "O 71%, Al 29%"}, {"frequency_cm-1": 168, "symmetry": "B3u", "allowed_in": "infrared", "gruneisen_parameter": 0.1, "slope_cm-1_per_GPa": 0.7, "kinetic_energy_and_motion": "O 54%, Al 44%"}, {"frequency_cm-1": 173, "symmetry": "B1u", "allowed_in": "infrared", "gruneisen_parameter": 0.28, "slope_cm-1_per_GPa": 1.3, "kinetic_energy_and_motion": "O 66%, Al 31%"}, {"frequency_cm-1": 184, "symmetry": "B2g", "allowed_in": "Raman", "gruneisen_parameter": 0.15, "slope_cm-1_per_GPa": 0.7, "kinetic_energy_and_motion": "O 69%, Al 31%"}, {"frequency_cm-1": 193, "symmetry": "B1u", "allowed_in": "infrared", "gruneisen_parameter": null, "slope_cm-1_per_GPa": null, "kinetic_energy_and_motion": "O 94%"}, {"frequency_cm-1": 199, "symmetry": "B3u", "allowed_in": "infrared", "gruneisen_parameter": 0.04, "slope_cm-1_per_GPa": 0.2, "kinetic_energy_and_motion": "O 99%"}, {"frequency_cm-1": 201, "symmetry": "B3g", "allowed_in": "Raman", "gruneisen_parameter": 0.34, "slope_cm-1_per_GPa": 1.8, "kinetic_energy_and_motion": "O 71%, Al 29%"}, {"frequency_cm-1": 210, "symmetry": "Au", "allowed_in": "neither Raman nor infrared", "gruneisen_parameter": null, "slope_cm-1_per_GPa": null, "kinetic_energy_and_motion": "O 86%"}, {"frequency_cm-1": 212, "symmetry": "Ag", "allowed_in": "Raman", "gruneisen_parameter": 0.56, "slope_cm-1_per_GPa": 3.1, "kinetic_energy_and_motion": "O 68%, Al 32%"}, {"frequency_cm-1": 218, "symmetry": "B3g", "allowed_in": "Raman", "gruneisen_parameter": -0.66, "slope_cm-1_per_GPa": -3.8, "kinetic_energy_and_motion": "Al 56%, O 44%"}, {"frequency_cm-1": 225, "symmetry": "B2g", "allowed_in": "Raman", "gruneisen_parameter": 0.12, "slope_cm-1_per_GPa": 0.7, "kinetic_energy_and_motion": "O 56%, Al 42%"}, {"frequency_cm-1": 240, "symmetry": "B1u", "allowed_in": "infrared", "gruneisen_parameter": 0.96, "slope_cm-1_per_GPa": 6.0, "kinetic_energy_and_motion": "O 90%"}, {"frequency_cm-1": 241, "symmetry": "Au", "allowed_in": "neither Raman nor infrared", "gruneisen_parameter": 0.09, "slope_cm-1_per_GPa": 0.6, "kinetic_energy_and_motion": "O 71%, Al 29%"}, {"frequency_cm-1": 250, "symmetry": "B1g", "allowed_in": "Raman", "gruneisen_parameter": 0.25, "slope_cm-1_per_GPa": 1.6, "kinetic_energy_and_motion": "Al 52%, O 48%"}, {"frequency_cm-1": 255, "symmetry": "B2g", "allowed_in": "Raman", "gruneisen_parameter": -0.18, "slope_cm-1_per_GPa": -1.2, "kinetic_energy_and_motion": "O 85%"}, {"frequency_cm-1": 259, "symmetry": "B2u", "allowed_in": "infrared", "gruneisen_parameter": 0.56, "slope_cm-1_per_GPa": 3.8, "kinetic_energy_and_motion": "O 83%, Al 17%"}, {"frequency_cm-1": 261, "symmetry": "B1u", "allowed_in": "infrared", "gruneisen_parameter": 0.56, "slope_cm-1_per_GPa": 3.8, "kinetic_energy_and_motion": "O 66%, Al 34%"}, {"frequency_cm-1": 267, "symmetry": "B3g", "allowed_in": "Raman", "gruneisen_parameter": 0.02, "slope_cm-1_per_GPa": 0.2, "kinetic_energy_and_motion": "O 78%, Al 22%"}, {"frequency_cm-1": 268, "symmetry": "Ag", "allowed_in": "Raman", "gruneisen_parameter": 0.5, "slope_cm-1_per_GPa": 3.5, "kinetic_energy_and_motion": "O 70%, Al 30%"}, {"frequency_cm-1": 279, "symmetry": "Au", "allowed_in": "neither Raman nor infrared", "gruneisen_parameter": 0.75, "slope_cm-1_per_GPa": 5.5, "kinetic_energy_and_motion": "O 64%, Al 36%"}, {"frequency_cm-1": 285, "symmetry": "B1g", "allowed_in": "Raman", "gruneisen_parameter": -0.23, "slope_cm-1_per_GPa": -1.7, "kinetic_energy_and_motion": "Al 65%, O 35%"}, {"frequency_cm-1": 286, "symmetry": "B3u", "allowed_in": "infrared", "gruneisen_parameter": 0.25, "slope_cm-1_per_GPa": 1.8, "kinetic_energy_and_motion": "O 87%"}, {"frequency_cm-1": 289, "symmetry": "B1u", "allowed_in": "infrared", "gruneisen_parameter": 0.69, "slope_cm-1_per_GPa": 5.2, "kinetic_energy_and_motion": "O 61%, Al 38%"}, {"frequency_cm-1": 290, "symmetry": "B2g", "allowed_in": "Raman", "gruneisen_parameter": 0.55, "slope_cm-1_per_GPa": 4.2, "kinetic_energy_and_motion": "O 80%, Al 20%"}, {"frequency_cm-1": 293, "symmetry": "B1g", "allowed_in": "Raman", "gruneisen_parameter": -0.19, "slope_cm-1_per_GPa": -1.4, "kinetic_energy_and_motion": "O 65%, Al 35%"}, {"frequency_cm-1": 293, "symmetry": "Ag", "allowed_in": "Raman", "gruneisen_parameter": 1.18, "slope_cm-1_per_GPa": 9.1, "kinetic_energy_and_motion": "O 79%, Al 21%"}, {"frequency_cm-1": 299, "symmetry": "B2u", "allowed_in": "infrared", "gruneisen_parameter": 0.78, "slope_cm-1_per_GPa": 6.1, "kinetic_energy_and_motion": "O 83%, Al 17%"}, {"frequency_cm-1": 307, "symmetry": "Au", "allowed_in": "neither Raman nor infrared", "gruneisen_parameter": 0.2, "slope_cm-1_per_GPa": 1.6, "kinetic_energy_and_motion": "O 51%, Al 49%"}, {"frequency_cm-1": 323, "symmetry": "B3u", "allowed_in": "infrared", "gruneisen_parameter": 0.79, "slope_cm-1_per_GPa": 6.6, "kinetic_energy_and_motion": "O 76%, Al 24%"}, {"frequency_cm-1": 324, "symmetry": "B3g", "allowed_in": "Raman", "gruneisen_parameter": -0.07, "slope_cm-1_per_GPa": -0.6, "kinetic_energy_and_motion": "O 52%, Al 48%"}, {"frequency_cm-1": 330, "symmetry": "B2u", "allowed_in": "infrared", "gruneisen_parameter": 0.09, "slope_cm-1_per_GPa": 0.8, "kinetic_energy_and_motion": "O 55%, Al 44%"}, {"frequency_cm-1": 341, "symmetry": "Ag", "allowed_in": "Raman", "gruneisen_parameter": -0.24, "slope_cm-1_per_GPa": -2.1, "kinetic_energy_and_motion": "O 73%, Al 26%"}, {"frequency_cm-1": 343, "symmetry": "B1u", "allowed_in": "infrared", "gruneisen_parameter": 0.57, "slope_cm-1_per_GPa": 5.1, "kinetic_energy_and_motion": "O 86%"}, {"frequency_cm-1": 350, "symmetry": "B1g", "allowed_in": "Raman", "gruneisen_parameter": 0.83, "slope_cm-1_per_GPa": 7.5, "kinetic_energy_and_motion": "O 64%, Al 36%"}, {"frequency_cm-1": 350, "symmetry": "B3u", "allowed_in": "infrared", "gruneisen_parameter": 0.74, "slope_cm-1_per_GPa": 6.7, "kinetic_energy_and_motion": "O 80%, Al 20%"}, {"frequency_cm-1": 353, "symmetry": "B3g", "allowed_in": "Raman", "gruneisen_parameter": 0.36, "slope_cm-1_per_GPa": 3.3, "kinetic_energy_and_motion": "O 55%, Al 45%"}, {"frequency_cm-1": 357, "symmetry": "B1u", "allowed_in": "infrared", "gruneisen_parameter": 0.27, "slope_cm-1_per_GPa": 2.5, "kinetic_energy_and_motion": "O 59%, Al 40%"}, {"frequency_cm-1": 365, "symmetry": "B2g", "allowed_in": "Raman", "gruneisen_parameter": 0.2, "slope_cm-1_per_GPa": 1.9, "kinetic_energy_and_motion": "O 72%, Al 27%"}, {"frequency_cm-1": 367, "symmetry": "Ag", "allowed_in": "Raman", "gruneisen_parameter": 0.47, "slope_cm-1_per_GPa": 4.5, "kinetic_energy_and_motion": "O 54%, Al 46%"}, {"frequency_cm-1": 369, "symmetry": "B3u", "allowed_in": "infrared", "gruneisen_parameter": 1.08, "slope_cm-1_per_GPa": 10.4, "kinetic_energy_and_motion": "O 82%, Al 18%"}, {"frequency_cm-1": 373, "symmetry": "Au", "allowed_in": "neither Raman nor infrared", "gruneisen_parameter": -0.13, "slope_cm-1_per_GPa": -1.2, "kinetic_energy_and_motion": "O 65%, Al 35%"}, {"frequency_cm-1": 377, "symmetry": "Au", "allowed_in": "neither Raman nor infrared", "gruneisen_parameter": -0.03, "slope_cm-1_per_GPa": -0.3, "kinetic_energy_and_motion": "Al 60%, O 40%"}, {"frequency_cm-1": 387, "symmetry": "B2g", "allowed_in": "Raman", "gruneisen_parameter": 0.4, "slope_cm-1_per_GPa": 4.0, "kinetic_energy_and_motion": "O 57%, Al 43%"}, {"frequency_cm-1": 396, "symmetry": "B2u", "allowed_in": "infrared", "gruneisen_parameter": 0.63, "slope_cm-1_per_GPa": 6.5, "kinetic_energy_and_motion": "O 69%, Al 31%"}, {"frequency_cm-1": 398, "symmetry": "B1u", "allowed_in": "infrared", "gruneisen_parameter": 0.19, "slope_cm-1_per_GPa": 2.0, "kinetic_energy_and_motion": "Al 53%, O 47%"}, {"frequency_cm-1": 408, "symmetry": "B2u", "allowed_in": "infrared", "gruneisen_parameter": 0.25, "slope_cm-1_per_GPa": 2.7, "kinetic_energy_and_motion": "Al 53%, O 47%"}, {"frequency_cm-1": 416, "symmetry": "B1g", "allowed_in": "Raman", "gruneisen_parameter": 0.11, "slope_cm-1_per_GPa": 1.2, "kinetic_energy_and_motion": "Al 55%, O 45%"}, {"frequency_cm-1": 422, "symmetry": "B2g", "allowed_in": "Raman", "gruneisen_parameter": 0.88, "slope_cm-1_per_GPa": 9.7, "kinetic_energy_and_motion": "O 74%, Al 26%"}, {"frequency_cm-1": 425, "symmetry": "Ag", "allowed_in": "Raman", "gruneisen_parameter": 0.11, "slope_cm-1_per_GPa": 1.2, "kinetic_energy_and_motion": "O 54%, Al 46%"}, {"frequency_cm-1": 429, "symmetry": "Au", "allowed_in": "neither Raman nor infrared", "gruneisen_parameter": 0.46, "slope_cm-1_per_GPa": 5.1, "kinetic_energy_and_motion": "Al 54%, O 46%"}, {"frequency_cm-1": 436, "symmetry": "B3u", "allowed_in": "infrared", "gruneisen_parameter": 0.27, "slope_cm-1_per_GPa": 3.1, "kinetic_energy_and_motion": "Al 54%, O 46%"}, {"frequency_cm-1": 452, "symmetry": "Ag", "allowed_in": "Raman", "gruneisen_parameter": 0.29, "slope_cm-1_per_GPa": 3.4, "kinetic_energy_and_motion": "O 61%, Al 39%"}, {"frequency_cm-1": 463, "symmetry": "B1g", "allowed_in": "Raman", "gruneisen_parameter": 0.08, "slope_cm-1_per_GPa": 0.9, "kinetic_energy_and_motion": "O 70%, Al 30%"}, {"frequency_cm-1": 464, "symmetry": "B1u", "allowed_in": "infrared", "gruneisen_parameter": 0.34, "slope_cm-1_per_GPa": 4.1, "kinetic_energy_and_motion": "Al 50%, O 50%"}, {"frequency_cm-1": 468, "symmetry": "B3g", "allowed_in": "Raman", "gruneisen_parameter": 0.22, "slope_cm-1_per_GPa": 2.7, "kinetic_energy_and_motion": "O 66%, Al 34%"}, {"frequency_cm-1": 495, "symmetry": "B3g", "allowed_in": "Raman", "gruneisen_parameter": 0.61, "slope_cm-1_per_GPa": 7.9, "kinetic_energy_and_motion": "O 70%, Al 30%"}, {"frequency_cm-1": 499, "symmetry": "B2g", "allowed_in": "Raman", "gruneisen_parameter": 0.37, "slope_cm-1_per_GPa": 4.8, "kinetic_energy_and_motion": "O 71%, Al 29%"}, {"frequency_cm-1": 525, "symmetry": "B2u", "allowed_in": "infrared", "gruneisen_parameter": -0.07, "slope_cm-1_per_GPa": -0.9, "kinetic_energy_and_motion": "Al 74%, O 26%"}, {"frequency_cm-1": 539, "symmetry": "B3u", "allowed_in": "infrared", "gruneisen_parameter": -0.06, "slope_cm-1_per_GPa": -0.8, "kinetic_energy_and_motion": "Al 68%, O 32%"}, {"frequency_cm-1": 569, "symmetry": "B1u", "allowed_in": "infrared", "gruneisen_parameter": 0.55, "slope_cm-1_per_GPa": 8.1, "kinetic_energy_and_motion": "O 62%, Al 38%"}, {"frequency_cm-1": 574, "symmetry": "B2u", "allowed_in": "infrared", "gruneisen_parameter": 0.37, "slope_cm-1_per_GPa": 5.6, "kinetic_energy_and_motion": "Al 62%, O 38%"}, {"frequency_cm-1": 585, "symmetry": "B3g", "allowed_in": "Raman", "gruneisen_parameter": 0.35, "slope_cm-1_per_GPa": 5.4, "kinetic_energy_and_motion": "Al 83%, O 17%"}, {"frequency_cm-1": 589, "symmetry": "B3u", "allowed_in": "infrared", "gruneisen_parameter": 0.47, "slope_cm-1_per_GPa": 7.2, "kinetic_energy_and_motion": "Al 58%, O 42%"}, {"frequency_cm-1": 595, "symmetry": "Ag", "allowed_in": "Raman", "gruneisen_parameter": 0.81, "slope_cm-1_per_GPa": 12.7, "kinetic_energy_and_motion": "O 55%, Al 45%"}, {"frequency_cm-1": 601, "symmetry": "B2g", "allowed_in": "Raman", "gruneisen_parameter": 0.43, "slope_cm-1_per_GPa": 6.8, "kinetic_energy_and_motion": "Al 82%, O 18%"}, {"frequency_cm-1": 602, "symmetry": "Au", "allowed_in": "neither Raman nor infrared", "gruneisen_parameter": 0.42, "slope_cm-1_per_GPa": 6.5, "kinetic_energy_and_motion": "Al 62%, O 38%; stretches Al–O"}, {"frequency_cm-1": 604, "symmetry": "B1g", "allowed_in": "Raman", "gruneisen_parameter": 0.7, "slope_cm-1_per_GPa": 11.0, "kinetic_energy_and_motion": "Al 60%, O 40%; stretches Al–O"}, {"frequency_cm-1": 625, "symmetry": "B1u", "allowed_in": "infrared", "gruneisen_parameter": 0.66, "slope_cm-1_per_GPa": 10.7, "kinetic_energy_and_motion": "Al 64%, O 36%; stretches Al–O"}, {"frequency_cm-1": 629, "symmetry": "B3u", "allowed_in": "infrared", "gruneisen_parameter": 0.71, "slope_cm-1_per_GPa": 11.6, "kinetic_energy_and_motion": "O 52%, Al 48%"}, {"frequency_cm-1": 630, "symmetry": "Au", "allowed_in": "neither Raman nor infrared", "gruneisen_parameter": 0.57, "slope_cm-1_per_GPa": 9.3, "kinetic_energy_and_motion": "O 51%, Al 49%; stretches Al–O"}, {"frequency_cm-1": 630, "symmetry": "B2u", "allowed_in": "infrared", "gruneisen_parameter": 0.45, "slope_cm-1_per_GPa": 7.4, "kinetic_energy_and_motion": "Al 56%, O 44%; stretches Al–O"}, {"frequency_cm-1": 654, "symmetry": "Ag", "allowed_in": "Raman", "gruneisen_parameter": 0.66, "slope_cm-1_per_GPa": 11.2, "kinetic_energy_and_motion": "Al 59%, O 41%; stretches Al–O"}, {"frequency_cm-1": 658, "symmetry": "B2g", "allowed_in": "Raman", "gruneisen_parameter": 0.66, "slope_cm-1_per_GPa": 11.3, "kinetic_energy_and_motion": "Al 62%, O 38%; stretches Al–O"}, {"frequency_cm-1": 672, "symmetry": "B1g", "allowed_in": "Raman", "gruneisen_parameter": 0.26, "slope_cm-1_per_GPa": 4.5, "kinetic_energy_and_motion": "Al 71%, O 29%; stretches Al–O"}, {"frequency_cm-1": 687, "symmetry": "B3u", "allowed_in": "infrared", "gruneisen_parameter": 0.58, "slope_cm-1_per_GPa": 10.4, "kinetic_energy_and_motion": "Al 66%, O 34%; stretches Al–O"}, {"frequency_cm-1": 690, "symmetry": "Ag", "allowed_in": "Raman", "gruneisen_parameter": 0.35, "slope_cm-1_per_GPa": 6.4, "kinetic_energy_and_motion": "Al 73%, O 27%; stretches Al–O"}, {"frequency_cm-1": 692, "symmetry": "B3g", "allowed_in": "Raman", "gruneisen_parameter": 0.29, "slope_cm-1_per_GPa": 5.3, "kinetic_energy_and_motion": "Al 69%, O 31%; stretches Al–O"}, {"frequency_cm-1": 717, "symmetry": "B1u", "allowed_in": "infrared", "gruneisen_parameter": 0.64, "slope_cm-1_per_GPa": 11.9, "kinetic_energy_and_motion": "Al 61%, O 39%; stretches Al–O"}, {"frequency_cm-1": 725, "symmetry": "B2g", "allowed_in": "Raman", "gruneisen_parameter": 0.35, "slope_cm-1_per_GPa": 6.6, "kinetic_energy_and_motion": "O 53%, Al 47%; stretches Al–O"}, {"frequency_cm-1": 726, "symmetry": "B1g", "allowed_in": "Raman", "gruneisen_parameter": 0.11, "slope_cm-1_per_GPa": 2.1, "kinetic_energy_and_motion": "O 75%, Al 25%; stretches Al–O"}, {"frequency_cm-1": 731, "symmetry": "Au", "allowed_in": "neither Raman nor infrared", "gruneisen_parameter": 0.12, "slope_cm-1_per_GPa": 2.3, "kinetic_energy_and_motion": "O 73%, Al 27%; stretches Al–O"}, {"frequency_cm-1": 736, "symmetry": "Ag", "allowed_in": "Raman", "gruneisen_parameter": 0.23, "slope_cm-1_per_GPa": 4.5, "kinetic_energy_and_motion": "O 69%, Al 31%; stretches Al–O"}, {"frequency_cm-1": 740, "symmetry": "B1u", "allowed_in": "infrared", "gruneisen_parameter": 0.14, "slope_cm-1_per_GPa": 2.8, "kinetic_energy_and_motion": "O 70%, Al 30%; stretches Al–O"}, {"frequency_cm-1": 742, "symmetry": "B2u", "allowed_in": "infrared", "gruneisen_parameter": 0.12, "slope_cm-1_per_GPa": 2.2, "kinetic_energy_and_motion": "O 74%, Al 26%; stretches Al–O"}, {"frequency_cm-1": 753, "symmetry": "B3g", "allowed_in": "Raman", "gruneisen_parameter": 0.19, "slope_cm-1_per_GPa": 3.8, "kinetic_energy_and_motion": "O 78%, Al 22%; stretches Al–O"}, {"frequency_cm-1": 757, "symmetry": "B3u", "allowed_in": "infrared", "gruneisen_parameter": 0.14, "slope_cm-1_per_GPa": 2.7, "kinetic_energy_and_motion": "O 75%, Al 25%; stretches Al–O"}, {"frequency_cm-1": 758, "symmetry": "B1g", "allowed_in": "Raman", "gruneisen_parameter": -0.02, "slope_cm-1_per_GPa": -0.3, "kinetic_energy_and_motion": "O 78%, Al 22%; stretches Al–O"}, {"frequency_cm-1": 758, "symmetry": "Ag", "allowed_in": "Raman", "gruneisen_parameter": -0.01, "slope_cm-1_per_GPa": -0.2, "kinetic_energy_and_motion": "O 78%, Al 22%; stretches Al–O"}, {"frequency_cm-1": 760, "symmetry": "Au", "allowed_in": "neither Raman nor infrared", "gruneisen_parameter": 0.0, "slope_cm-1_per_GPa": 0.0, "kinetic_energy_and_motion": "O 79%, Al 21%; stretches Al–O"}, {"frequency_cm-1": 764, "symmetry": "B1u", "allowed_in": "infrared", "gruneisen_parameter": 0.06, "slope_cm-1_per_GPa": 1.2, "kinetic_energy_and_motion": "O 78%, Al 22%; stretches Al–O"}, {"frequency_cm-1": 767, "symmetry": "B2u", "allowed_in": "infrared", "gruneisen_parameter": 0.18, "slope_cm-1_per_GPa": 3.5, "kinetic_energy_and_motion": "O 79%, Al 21%; stretches Al–O"}, {"frequency_cm-1": 768, "symmetry": "B2g", "allowed_in": "Raman", "gruneisen_parameter": 0.22, "slope_cm-1_per_GPa": 4.3, "kinetic_energy_and_motion": "O 74%, Al 26%; stretches Al–O"}, {"frequency_cm-1": 783, "symmetry": "B3u", "allowed_in": "infrared", "gruneisen_parameter": 0.17, "slope_cm-1_per_GPa": 3.5, "kinetic_energy_and_motion": "O 77%, Al 23%; stretches Al–O"}, {"frequency_cm-1": 787, "symmetry": "B3g", "allowed_in": "Raman", "gruneisen_parameter": 0.11, "slope_cm-1_per_GPa": 2.3, "kinetic_energy_and_motion": "O 74%, Al 26%; stretches Al–O"}, {"frequency_cm-1": 823, "symmetry": "B2g", "allowed_in": "Raman", "gruneisen_parameter": 0.18, "slope_cm-1_per_GPa": 3.8, "kinetic_energy_and_motion": "O 67%, Al 33%; stretches Al–O"}, {"frequency_cm-1": 842, "symmetry": "B1g", "allowed_in": "Raman", "gruneisen_parameter": 0.02, "slope_cm-1_per_GPa": 0.4, "kinetic_energy_and_motion": "O 91%; stretches Al–O"}, {"frequency_cm-1": 845, "symmetry": "B3g", "allowed_in": "Raman", "gruneisen_parameter": 0.02, "slope_cm-1_per_GPa": 0.3, "kinetic_energy_and_motion": "O 88%; stretches Al–O"}, {"frequency_cm-1": 853, "symmetry": "B2u", "allowed_in": "infrared", "gruneisen_parameter": -0.06, "slope_cm-1_per_GPa": -1.3, "kinetic_energy_and_motion": "O 80%, Al 20%; stretches Al–O"}, {"frequency_cm-1": 862, "symmetry": "B3u", "allowed_in": "infrared", "gruneisen_parameter": -0.06, "slope_cm-1_per_GPa": -1.3, "kinetic_energy_and_motion": "O 80%, Al 20%; stretches Al–O"}, {"frequency_cm-1": 867, "symmetry": "Ag", "allowed_in": "Raman", "gruneisen_parameter": 0.05, "slope_cm-1_per_GPa": 1.1, "kinetic_energy_and_motion": "O 78%, Al 22%; stretches Al–O"}, {"frequency_cm-1": 870, "symmetry": "B2g", "allowed_in": "Raman", "gruneisen_parameter": 0.05, "slope_cm-1_per_GPa": 1.1, "kinetic_energy_and_motion": "O 73%, Al 27%; stretches Al–O"}, {"frequency_cm-1": 874, "symmetry": "Au", "allowed_in": "neither Raman nor infrared", "gruneisen_parameter": 0.14, "slope_cm-1_per_GPa": 3.1, "kinetic_energy_and_motion": "O 70%, Al 30%; stretches Al–O"}, {"frequency_cm-1": 880, "symmetry": "B1g", "allowed_in": "Raman", "gruneisen_parameter": 0.08, "slope_cm-1_per_GPa": 1.8, "kinetic_energy_and_motion": "O 70%, Al 30%; stretches Al–O"}, {"frequency_cm-1": 881, "symmetry": "Au", "allowed_in": "neither Raman nor infrared", "gruneisen_parameter": -0.01, "slope_cm-1_per_GPa": -0.2, "kinetic_energy_and_motion": "O 73%, Al 27%; stretches Al–O"}, {"frequency_cm-1": 883, "symmetry": "B3g", "allowed_in": "Raman", "gruneisen_parameter": 0.09, "slope_cm-1_per_GPa": 2.1, "kinetic_energy_and_motion": "O 72%, Al 28%; stretches Al–O"}, {"frequency_cm-1": 887, "symmetry": "B2u", "allowed_in": "infrared", "gruneisen_parameter": 0.12, "slope_cm-1_per_GPa": 2.9, "kinetic_energy_and_motion": "O 72%, Al 28%; stretches Al–O"}, {"frequency_cm-1": 890, "symmetry": "Ag", "allowed_in": "Raman", "gruneisen_parameter": 0.14, "slope_cm-1_per_GPa": 3.3, "kinetic_energy_and_motion": "O 73%, Al 27%; stretches Al–O"}, {"frequency_cm-1": 892, "symmetry": "B1u", "allowed_in": "infrared", "gruneisen_parameter": 0.1, "slope_cm-1_per_GPa": 2.3, "kinetic_energy_and_motion": "O 70%, Al 30%; stretches Al–O"}, {"frequency_cm-1": 894, "symmetry": "B2g", "allowed_in": "Raman", "gruneisen_parameter": 0.12, "slope_cm-1_per_GPa": 2.9, "kinetic_energy_and_motion": "O 75%, Al 25%; stretches Al–O"}, {"frequency_cm-1": 901, "symmetry": "B3g", "allowed_in": "Raman", "gruneisen_parameter": 0.06, "slope_cm-1_per_GPa": 1.5, "kinetic_energy_and_motion": "O 70%, Al 30%; stretches Al–O"}, {"frequency_cm-1": 908, "symmetry": "B2u", "allowed_in": "infrared", "gruneisen_parameter": 0.08, "slope_cm-1_per_GPa": 1.8, "kinetic_energy_and_motion": "O 72%, Al 28%; stretches Al–O"}, {"frequency_cm-1": 933, "symmetry": "Au", "allowed_in": "neither Raman nor infrared", "gruneisen_parameter": 0.09, "slope_cm-1_per_GPa": 2.3, "kinetic_energy_and_motion": "O 73%, Al 27%; stretches Al–O"}, {"frequency_cm-1": 934, "symmetry": "B1g", "allowed_in": "Raman", "gruneisen_parameter": 0.12, "slope_cm-1_per_GPa": 3.0, "kinetic_energy_and_motion": "O 70%, Al 30%; stretches Al–O"}, {"frequency_cm-1": 956, "symmetry": "B1u", "allowed_in": "infrared", "gruneisen_parameter": 0.1, "slope_cm-1_per_GPa": 2.5, "kinetic_energy_and_motion": "O 70%, Al 30%; stretches Al–O"}, {"frequency_cm-1": 974, "symmetry": "B3u", "allowed_in": "infrared", "gruneisen_parameter": 0.2, "slope_cm-1_per_GPa": 5.1, "kinetic_energy_and_motion": "O 62%, Al 38%; stretches Al–O"}], "bulk_modulus_GPa": 38, "percent_change_of_axes_for_1_percent_of_volume": {"a": 0.2, "b": 0.43, "c": 0.37}}, "ground_state": {"method": "r²SCAN", "program": "dft", "energy_above_hull_meV_per_atom": 40, "magnetic_order": "none"}, "notes_on_the_results": {"notes": ["The lines at 54, 64, 69, 88, 193 and 210 cm⁻¹ move too unevenly on the two sides to have a single slope. Squeezing and stretching give Grüneisen parameters of 1.67 and −1.30 at 54 cm⁻¹; 1.12 and −2.48 at 64 cm⁻¹; 10.73 and 3.97 at 69 cm⁻¹; 6.91 and 3.83 at 88 cm⁻¹; 1.01 and −0.02 at 193 cm⁻¹; 1.10 and 0.23 at 210 cm⁻¹. Any other figure for such a line is the mean of the two sides', and counts as no value.", "A separate calculation of its harmonic spectrum, by frozen waves, found no imaginary mode at its own wavevectors.", "The remaining notes are on the crystal's structure and ground state.", "The crystal's relaxation began in space group Pmc2_1 with 48 atoms in the primitive cell, and ended within 0.03 Å of the higher symmetry of space group Pnma.", "Another structure of this formula, one built by analogy with a form of SrAl₄O₇, in space group C2/c, lies 24 meV per atom below the crystal."]}, "run_times": {"this_property": ["r²SCAN relaxation in a fixed cell, 6 runs (48 atoms, 72 k-points): from 22 s (1 step) to 55 s (5 steps) on 16 vCPUs (AMD EPYC), summing to 4.5 min.", "r²SCAN DFPT Γ-point phonons with their ground state, 3 runs (48 atoms, 16 k-points): 2.0 to 4.1 min each on 16 vCPUs (AMD EPYC), summing to 8.6 min.", "Together these used 3.5 vCPU-hours."]}}